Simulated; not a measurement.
{"series": "AlN with n Ca on cation sites and n Zr on cation sites, in a cell of 48 formula units, as a film at +1% strain", "what_changes": "the number n", "about": "These values are gathered from the members' own records, and the series may have further members that aren't given here. A pair of members is compared in the methods that have both. The methods disagree on it if two put it in opposite orders, each by more than any stated margin, and it's otherwise too close to tell if one is within that margin. Signs are counted likewise. A percentage is null where the mean size is within the margin. Agreement between methods doesn't show that they're right.", "quantities": [{"quantity": "the wurtzite phase's gap, in eV", "methods_and_checks": ["DFT, from structures that the learned potential PET-MAD proposed. Each semilocal functional has its own relaxations, and any other method is a single point on those of r²SCAN+rVV10. A film is a bulk cell, strained from its own composition's stress-free wurtzite phase. The gap counts a defect's level. The nearest checks against measurements follow. The HSE06 gap, against AlScN, AlBN, AlYN and ZnMgO films: 12% off on 13 values (mark 10%); the changes are 39% off; 7 of 8 go the right way. This missed our marks."], "members": [{"member": "n = 0 (Al48N48)", "r²SCAN+rVV10": 4.68, "r²SCAN": 4.69, "PBEsol": 3.91, "LDA": 4.21, "HSE06": 5.41, "G₀W₀@r²SCAN": 6.19}, {"member": "n = 4 (Al40Ca4Zr4N48)", "r²SCAN+rVV10": 2.63, "r²SCAN": 2.64, "PBEsol": 2.26, "LDA": 2.24, "HSE06": 3.45}, {"member": "n = 8 (Al32Ca8Zr8N48)", "r²SCAN+rVV10": 1.87, "r²SCAN": 1.9, "PBEsol": 1.54, "LDA": 1.48, "HSE06": 2.63}], "agreement": {"margin": 0.03, "all methods": {"on_each_member's_sign": {"agree": 3, "disagree": 0}, "on_each_pair's_order": {"agree": 3, "disagree": 0}}, "r²SCAN against r²SCAN+rVV10": {"on_each_member's_sign": {"agree": 3, "disagree": 0}, "on_each_pair's_order": {"agree": 3, "disagree": 0}, "mean_difference": 0.0167, "mean_absolute_difference_as_percent_of_the_mean_size": 0.5, "mean_absolute_difference_in_changes_between_members_as_percent_of_their_mean_size": 0.7}, "PBEsol against r²SCAN+rVV10": {"on_each_member's_sign": {"agree": 3, "disagree": 0}, "on_each_pair's_order": {"agree": 3, "disagree": 0}, "mean_difference": -0.49, "mean_absolute_difference_as_percent_of_the_mean_size": 16.0, "mean_absolute_difference_in_changes_between_members_as_percent_of_their_mean_size": 15.7}, "LDA against r²SCAN+rVV10": {"on_each_member's_sign": {"agree": 3, "disagree": 0}, "on_each_pair's_order": {"agree": 3, "disagree": 0}, "mean_difference": -0.417, "mean_absolute_difference_as_percent_of_the_mean_size": 13.6, "mean_absolute_difference_in_changes_between_members_as_percent_of_their_mean_size": 2.8}, "HSE06 against r²SCAN+rVV10": {"on_each_member's_sign": {"agree": 3, "disagree": 0}, "on_each_pair's_order": {"agree": 3, "disagree": 0}, "mean_difference": 0.77, "mean_absolute_difference_as_percent_of_the_mean_size": 25.2, "mean_absolute_difference_in_changes_between_members_as_percent_of_their_mean_size": 3.2}}}, {"quantity": "the barrier to uniform reversal by the layered hexagonal structure, in meV per formula unit", "methods_and_checks": ["DFT, from structures that the learned potential PET-MAD proposed. Each semilocal functional has its own relaxations, and any other method is a single point on those of r²SCAN+rVV10. A film is a bulk cell, strained from its own composition's stress-free wurtzite phase. A barrier is its top over the starting state, so it leaves out the larger climb from any lower structure on the way. Barriers have no measured values. The nearest checks against measurements follow, for r²SCAN+rVV10. The steepest slope of a uniform reversal's energy against its polarisation, in stress-free cells, against alloy films' coercive fields: 4.0 times as large on 9 values (mark 50%). This missed our marks. In clamped AlScN it's 6 times. Films switch by nuclei and moving walls. That slope's relative changes, against those of coercive fields: the changes are 39% off; 12 of 14 go the right way. This met our marks."], "members": [{"member": "n = 0 (Al48N48)", "r²SCAN+rVV10": 356.3, "r²SCAN": 363.1, "PBEsol": 321.0, "LDA": 325.9, "HSE06": 353.6, "RPA@r²SCAN": 359.3}, {"member": "n = 4 (Al40Ca4Zr4N48)", "r²SCAN+rVV10": 297.6, "r²SCAN": 304.1, "PBEsol": 256.0, "LDA": 256.8, "HSE06": 293.6}, {"member": "n = 8 (Al32Ca8Zr8N48)", "r²SCAN+rVV10": 250.2, "r²SCAN": 258.9, "PBEsol": 209.9, "LDA": 206.3, "HSE06": 248.9}], "agreement": {"margin": 2.0, "all methods": {"on_each_member's_sign": {"agree": 3, "disagree": 0}, "on_each_pair's_order": {"agree": 3, "disagree": 0}}, "r²SCAN against r²SCAN+rVV10": {"on_each_member's_sign": {"agree": 3, "disagree": 0}, "on_each_pair's_order": {"agree": 3, "disagree": 0}, "mean_difference": 7.33, "mean_absolute_difference_as_percent_of_the_mean_size": 2.4, "mean_absolute_difference_in_changes_between_members_as_percent_of_their_mean_size": 2.1}, "PBEsol against r²SCAN+rVV10": {"on_each_member's_sign": {"agree": 3, "disagree": 0}, "on_each_pair's_order": {"agree": 3, "disagree": 0}, "mean_difference": -39.1, "mean_absolute_difference_as_percent_of_the_mean_size": 13.0, "mean_absolute_difference_in_changes_between_members_as_percent_of_their_mean_size": 5.9}, "LDA against r²SCAN+rVV10": {"on_each_member's_sign": {"agree": 3, "disagree": 0}, "on_each_pair's_order": {"agree": 3, "disagree": 0}, "mean_difference": -38.4, "mean_absolute_difference_as_percent_of_the_mean_size": 12.7, "mean_absolute_difference_in_changes_between_members_as_percent_of_their_mean_size": 12.7}, "HSE06 against r²SCAN+rVV10": {"on_each_member's_sign": {"agree": 3, "disagree": 0}, "on_each_pair's_order": {"agree": 3, "disagree": 0}, "mean_difference": -2.67, "mean_absolute_difference_as_percent_of_the_mean_size": 0.9, "mean_absolute_difference_in_changes_between_members_as_percent_of_their_mean_size": 2.5}}}, {"quantity": "the barrier on the lowest free path found, in meV per formula unit", "methods_and_checks": ["DFT, from structures that the learned potential PET-MAD proposed. Each semilocal functional has its own relaxations, and any other method is a single point on those of r²SCAN+rVV10. A film is a bulk cell, strained from its own composition's stress-free wurtzite phase. A barrier is its top over the starting state, so it leaves out the larger climb from any lower structure on the way. On a free path the rows of atoms needn't reverse in step, so its barrier depends on the cell's size. The main method is r²SCAN+rVV10. The other methods have only the saddle that is highest in the main one. Barriers have no measured values. The nearest checks against measurements follow, for r²SCAN+rVV10. The steepest slope of a uniform reversal's energy against its polarisation, in stress-free cells, against alloy films' coercive fields: 4.0 times as large on 9 values (mark 50%). This missed our marks. In clamped AlScN it's 6 times. Films switch by nuclei and moving walls. That slope's relative changes, against those of coercive fields: the changes are 39% off; 12 of 14 go the right way. This met our marks."], "members": [{"member": "n = 0 (Al48N48)", "r²SCAN+rVV10": 91.8, "r²SCAN": 88.4, "PBEsol": 89.2, "LDA": 92.5, "HSE06": 89.1}, {"member": "n = 4 (Al40Ca4Zr4N48)", "r²SCAN+rVV10": 67.5, "r²SCAN": 64.8, "PBEsol": 64.6, "LDA": 66.8, "HSE06": 64.3}, {"member": "n = 8 (Al32Ca8Zr8N48)", "r²SCAN+rVV10": 41.4, "r²SCAN": 40.2, "PBEsol": 39.2, "LDA": 39.2, "HSE06": 40.1}], "agreement": {"margin": 2.0, "all methods": {"on_each_member's_sign": {"agree": 3, "disagree": 0}, "on_each_pair's_order": {"agree": 3, "disagree": 0}}, "r²SCAN against r²SCAN+rVV10": {"on_each_member's_sign": {"agree": 3, "disagree": 0}, "on_each_pair's_order": {"agree": 3, "disagree": 0}, "mean_difference": -2.43, "mean_absolute_difference_as_percent_of_the_mean_size": 3.6, "mean_absolute_difference_in_changes_between_members_as_percent_of_their_mean_size": 4.4}, "PBEsol against r²SCAN+rVV10": {"on_each_member's_sign": {"agree": 3, "disagree": 0}, "on_each_pair's_order": {"agree": 3, "disagree": 0}, "mean_difference": -2.57, "mean_absolute_difference_as_percent_of_the_mean_size": 3.8, "mean_absolute_difference_in_changes_between_members_as_percent_of_their_mean_size": 1.4}, "LDA against r²SCAN+rVV10": {"on_each_member's_sign": {"agree": 3, "disagree": 0}, "on_each_pair's_order": {"agree": 3, "disagree": 0}, "mean_difference": -0.733, "mean_absolute_difference_as_percent_of_the_mean_size": 1.8, "mean_absolute_difference_in_changes_between_members_as_percent_of_their_mean_size": 5.8}, "HSE06 against r²SCAN+rVV10": {"on_each_member's_sign": {"agree": 3, "disagree": 0}, "on_each_pair's_order": {"agree": 3, "disagree": 0}, "mean_difference": -2.4, "mean_absolute_difference_as_percent_of_the_mean_size": 3.6, "mean_absolute_difference_in_changes_between_members_as_percent_of_their_mean_size": 3.8}}}, {"quantity": "the polarisation that reverses by the layered hexagonal structure, in μC/cm²", "methods_and_checks": ["DFT, from structures that the learned potential PET-MAD proposed. Each semilocal functional has its own relaxations, and any other method is a single point on those of r²SCAN+rVV10. A film is a bulk cell, strained from its own composition's stress-free wurtzite phase. The nearest checks against measurements follow, for r²SCAN+rVV10. The polarisation, against the remanent one of AlScN, AlBN, AlYN, AlGdN, GaScN and ZnMgO films: 7% off on 15 values (mark 10%); the changes are 37% off; 6 of 6 go the right way. This met our marks."], "members": [{"member": "n = 0 (Al48N48)", "r²SCAN+rVV10": 130.3, "r²SCAN": 130.0, "PBEsol": 128.9, "LDA": 131.0}, {"member": "n = 4 (Al40Ca4Zr4N48)", "r²SCAN+rVV10": 116.6, "r²SCAN": 116.7, "PBEsol": 115.2, "LDA": 116.3}, {"member": "n = 8 (Al32Ca8Zr8N48)", "r²SCAN+rVV10": 105.3, "r²SCAN": 105.6, "PBEsol": 103.8, "LDA": 104.3}], "agreement": {"margin": 0.3, "all methods": {"on_each_member's_sign": {"agree": 3, "disagree": 0}, "on_each_pair's_order": {"agree": 3, "disagree": 0}}, "r²SCAN against r²SCAN+rVV10": {"on_each_member's_sign": {"agree": 3, "disagree": 0}, "on_each_pair's_order": {"agree": 3, "disagree": 0}, "mean_difference": 0.0333, "mean_absolute_difference_as_percent_of_the_mean_size": 0.2, "mean_absolute_difference_in_changes_between_members_as_percent_of_their_mean_size": 2.4}, "PBEsol against r²SCAN+rVV10": {"on_each_member's_sign": {"agree": 3, "disagree": 0}, "on_each_pair's_order": {"agree": 3, "disagree": 0}, "mean_difference": -1.43, "mean_absolute_difference_as_percent_of_the_mean_size": 1.2, "mean_absolute_difference_in_changes_between_members_as_percent_of_their_mean_size": 0.4}, "LDA against r²SCAN+rVV10": {"on_each_member's_sign": {"agree": 3, "disagree": 0}, "on_each_pair's_order": {"agree": 3, "disagree": 0}, "mean_difference": -0.2, "mean_absolute_difference_as_percent_of_the_mean_size": 0.6, "mean_absolute_difference_in_changes_between_members_as_percent_of_their_mean_size": 6.8}}}]}